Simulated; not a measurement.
{"formula": "NaIO4", "space_group": "I4_1/a", "property": "relaxed structure and ground state", "method": {"name": "PBE+D3", "program": "dft", "in_general": "The crystal is relaxed with density functional theory in a plane-wave PAW code, using PBE+D3, with spin. That is PBE, a GGA functional, with the D3(BJ) correction for dispersion forces. DFT starts from a learned potential's guess (PET-MAD or PET-OMat) where that lies near the starting structure, and from the starting structure too where the guess goes far. A few collinear magnetic orders are tried wherever a moment survives, and the relaxation keeps the starting symmetry unless such an order lowers it. All this is at 0 K, for perfectly ordered crystals, without zero-point energy, spin–orbit coupling or a Hubbard U."}, "structure": {"origin_choice": 2, "cell": {"a": 5.343, "c": 11.948}, "sites": [["Na", "4a", 0, 0.25, 0.125], ["I", "4b", 0, 0.25, 0.625], ["O", "16f", 0.1527, 0.0116, 0.7065]], "relaxed_in": "PBE+D3", "starting_structure": "a measured one from the Crystallography Open Database", "before_relaxation": {"space_group": "I4_1/a", "origin_choice": 2, "cell": {"a": 5.337, "c": 11.947}, "sites": [["Na", "4a", 0, 0.25, 0.125], ["I", "4b", 0, 0.25, 0.625], ["O", "16f", 0.1501, 0.0159, 0.7056]]}}, "values": {"volume_Å3_per_atom": 14.21, "density_g_per_cm3": 4.17, "formation_energy_eV_per_atom": -0.675, "band_gap_eV": 1.89, "least_direct_gap_eV": 1.92, "magnetic_order": "none"}, "measured": ["Measured at an unlisted temperature: a = 5.337 Å and c = 11.947 Å (Kálmán and Cruickshank, Acta Crystallographica B 26, 1782, 1970; COD 2106357). The relaxed volume is 0.2% larger. In the measured cell, the relaxed fractional coordinates put every atom within 0.03 Å of its measured place."], "notes_on_the_results": {"notes": ["Relaxed NaIO₄: space group I4_1/a, 12 atoms in the primitive cell, 14.21 Å³ per atom, 4.17 g/cm³", "Neighbours: Na has 8 O (4 at 2.52 and 4 at 2.58 Å) [NaO₈ triangular dodecahedron]. I has 4 O at 1.80 Å [IO₄ tetrahedron, angles 107 to 114°]. O has 1 I at 1.80 Å and 2 Na at 2.52 and 2.58 Å.", "Formation energy: −0.675 eV per atom, from bcc Na (space group Im-3m), solid I₂ (space group Cmce) and O₂ molecules.", "Magnetism: no moments survive from a start with parallel spins.", "Band gap (PBE+D3): 1.89 eV, indirect, from a point near k = (0.11, 0.22, 0.22) to Γ. The least direct gap is 1.92 eV, at Γ. Here k is in the reciprocal axes of the conventional cell."]}, "run_times": {"this_calculation": ["PBE+D3 single point, 2 runs (12 atoms): 3 s (245 k-points) and 8 s (75 k-points, spin-polarised) on 4 vCPUs.", "PBE+D3 relaxation (12 atoms, 75 k-points, 5 steps): 13 s on 4 vCPUs (Intel Xeon).", "PBE+D3 single point with band energies, 2 runs (12 atoms, 75 k-points): 3 s (bands at 21 k-points) and 6 s (bands at 81 k-points) on 4 vCPUs (AMD EPYC).", "s-dftd3, D3 dispersion energies at several volumes (12 atoms): 1 s on 4 vCPUs (AMD EPYC).", "Together these used 2.3 vCPU-minutes."]}}